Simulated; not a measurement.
{"material": "ScGa on AlGaN₂(10-10)", "family": "contacts to nitride semiconductors", "design": {"semiconductor": "AlGaN2", "face": "(10-10)", "contact": "ScGa"}, "name": "ScGa on AlGaN₂(10-10)", "semiconductor": "AlGaN2", "semiconductor_face": "(10-10)", "contact": "ScGa", "contact_structure": "relaxed from COD 2310243", "contact_space_group": "Cmcm", "spin": "none, so any magnetic order is left out", "terminating_element": null, "segregated_element": null, "method": "Periodic cells of alternating semiconductor and contact, each with two interfaces and its own orientation of the contact, which takes the strain. The learned potential PET-MAD chose each cell's endings and arrangement. Our DFT code then relaxed all but the semiconductor's middle in r²SCAN (PAW, 480 eV). A barrier joins r²SCAN's Fermi level to the bulk's HSE06 band edges through the electrostatic potential in that middle, with spin–orbit coupling in the valence edge. It is the named face's, and the interface energy is the mean of that face's and the opposite one's. The interface energy is against the bulk semiconductor and the strained contact, whose strain energy is the learned potential's, at the chemical potentials given, which are in the middle of any range that is left free, and against the pure element for any added atoms. That with no reservoir has each cell at the potentials that favour it least, of those that the two crystals allow with the difference between the two mixed elements held as given. A relaxation has settled once its forces are under 0.12 eV/Å and the next step promises under 0.03 eV, or once they are under 0.35 eV/Å and two steps have gained under 0.03 eV.", "check_against_measurements": {"summary": "This method failed its comparison with measurements on such contacts. Against published electron barriers of 13 contacts on GaN and AlN, it was 1.16 eV off (root mean square), though studies of n-type and p-type layers differ by more than that among themselves. Within one study, the difference between two contacts was 1.00 eV off, which is worse than the 0.42 eV of predicting none. AlGaN₂, BN, most compounds and interface energies are unchecked. That comparison came before the search was made to favour stoichiometric faces, and a rerun of most of its cases was still worse than predicting none. The calculated gaps of GaN and AlN are 3.15 and 5.61 eV, against a measured 3.43 (Liu et al., MRS Proceedings) and 6.02 (Physical Review B 82, 075208, 2010). So these values are this method's, and aren't known to be a real contact's.", "properties": {}}, "notes": ["this face is nonpolar, but the ordered crystal's two sides differ, so the barrier is one side's, and is rough, as the potential's slope in the semiconductor's middle is followed in a straight line to the face", "every interface is clean and at 0 K; the search lets the outer 3 to 4 Å of each crystal mix, which for a reactive metal can take up most or all of the contact, as that may be only 11 Å thick", "the search is short and can miss the lowest arrangement, and the barriers have no image lowering or band bending", "the k-mesh is shifted to leave out the zone's centre, so states at a band's very edge aren't sampled; a negative barrier means that the Fermi level lies in the band, and its size is rough", "VASP supplied the band edges' small steps from the k-mesh to the true extrema, and the spin–orbit shift", "the two mixed elements' chemical potentials differ as the energies of formation of AlN and GaN do, or as nearly as the contact allows", "in choosing the cells, any more or less N than a stoichiometric face has was priced at whichever end of the semiconductor's range of chemical potentials favours it least", "AlGaN₂ is an ordered crystal, which stands for the alloy with equal parts"], "caution": "Some of these results are doubtful; see the notes after them.", "electron_barrier_eV": 1.59, "hole_barrier_eV": 2.59, "hse06_band_gap_eV": 4.18, "interface_energy_J_per_m2": 0.2, "interface_energy_with_no_reservoir_J_per_m2": 0.61, "values_are": "means over the cells", "cells_without_a_result": 0, "barrier_standard_error_eV": 0.19, "barrier_standard_error_is": "from the 0.27 eV by which such a contact's cells usually scatter", "chemical_potentials_against_the_elements_eV": {"Al": -2.6, "Ga": -0.65, "N": -0.65, "Sc": -0.76}, "cells": [{"contact_face": "(010)", "contact_strains_percent": [7.0, -4.3], "area_angstrom2": 64.1, "formula": "Al36Ga61N76Sc29", "electron_barrier_eV": 1.48, "hole_barrier_eV": 2.71, "interface_energy_J_per_m2": -0.25, "rough_electron_barrier_at_the_opposite_face_eV": 0.75, "k_mesh": [4, 4, 1], "largest_force_eV_per_angstrom": 0.109, "relaxation_settled": true, "thickest_mixed_layer_angstrom": 2.7, "contact_atoms": 53, "contact_atoms_over_3.6_angstrom_from_the_semiconductors": 28, "structure_from_the_learned_potential": {"lattice_angstrom": [[3.145, 5.098, 0.0], [-9.436, 5.098, 0.0], [2.753, 0.178, 42.249]], "species": ["Ga", "Ga", "Ga", "Ga", "Sc", "Sc", "Sc", "Sc", "N", "Ga", "Ga", "Sc", "Sc", "N", "N", "Sc", "N", "Sc", "N", "N", "N", "N", "Al", "Al", "Al", "Al", "Ga", "Ga", "N", "N", "N", "Ga", "N", "Ga", "N", "N", "Al", "Al", "Al", "N", "N", "Al", "N", "N", "N", "N", "Ga", "Ga", "Ga", "Ga", "Al", "N", "Al", "N", "Al", "N", "Al", "N", "Ga", "N", "Ga", "N", "Ga", "N", "Ga", "N", "Al", "N", "Al", "N", "Al", "N", "Al", "N", "Ga", "N", "Ga", "N", "Ga", "N", "Ga", "N", "Al", "N", "Al", "N", "Al", "N", "Al", "N", "Ga", "N", "Ga", "N", "Ga", "N", "Ga", "N", "Al", "N", "Al", "N", "Al", "N", "Al", "N", "Ga", "N", "Ga", "N", "Ga", "N", "Ga", "N", "Al", "N", "Al", "N", "Al", "N", "Al", "N", "Ga", "N", "Ga", "N", "Ga", "N", "Ga", "N", "Al", "Al", "Al", "Al", "N", "N", "N", "N", "N", "N", "N", "Ga", "Ga", "Ga", "Ga", "N", "Al", "Al", "Al", "N", "N", "N", "N", "Al", "N", "N", "N", "Ga", "Ga", "N", "Sc", "Sc", "Sc", "Sc", "Sc", "Ga", "Ga", "Ga", "Ga", "Ga", "Ga", "Ga", "Ga", "Ga", "Sc", "Sc", "Sc", "Sc", "Sc", "Sc", "Sc", "Sc", "Ga", "Ga", "Ga", "Ga", "Ga", "Ga", "Ga", "Ga", "Sc", "Sc", "Sc", "Sc", "Sc", "Sc", "Sc", "Sc", "Ga", "Ga", "Ga", "Ga"], "cartesian_positions_angstrom": [[-6.011, 6.347, -16.514], [2.425, 5.07, -16.351], [-1.509, 3.851, -16.271], [-4.904, 2.877, -16.068], [0.835, 2.482, -15.964], [-4.618, 8.859, -15.809], [-3.385, 5.713, -15.328], [0.151, 5.969, -15.119], [-3.352, 7.798, -14.606], [-7.077, 6.267, -14.307], [-0.134, 0.888, -13.846], [-1.657, 3.771, -13.31], [-5.078, 3.707, -13.29], [-0.025, 5.131, -13.272], [-3.288, 5.214, -13.244], [1.522, 3.576, -13.01], [-6.011, 5.516, -12.98], [-4.529, 7.017, -12.958], [-3.121, 3.162, -11.492], [-3.172, 8.239, -11.466], [-6.309, 8.288, -11.452], [0.038, 3.211, -11.429], [-0.006, 5.157, -11.352], [-6.264, 10.205, -11.328], [-3.162, 5.038, -11.302], [-6.348, 5.077, -11.239], [-1.556, 7.612, -10.497], [-1.551, 2.528, -10.495], [-1.586, 5.659, -10.468], [1.578, 5.672, -10.452], [-4.723, 5.701, -10.433], [-7.866, 7.621, -10.407], [-7.882, 5.662, -10.387], [-4.76, 7.696, -10.355], [-4.718, 3.204, -8.688], [-1.572, 3.198, -8.68], [-1.569, 5.086, -8.622], [1.57, 5.1, -8.613], [-4.71, 5.096, -8.597], [1.577, 3.205, -8.628], [-4.719, 8.322, -8.59], [-7.874, 5.111, -8.556], [-0.005, 5.673, -7.734], [-3.137, 5.672, -7.727], [-6.283, 5.678, -7.713], [-0.014, 0.586, -7.709], [-3.142, 2.542, -7.739], [-0.015, 2.55, -7.715], [-3.122, 7.634, -7.714], [-6.3, 7.64, -7.684], [-3.142, 5.1, -5.89], [-3.147, 3.206, -5.93], [-0.0, 5.109, -5.894], [-0.002, 3.214, -5.916], [-6.288, 5.101, -5.881], [-3.142, 8.306, -5.918], [-0.004, 0.012, -5.881], [-6.292, 8.314, -5.901], [-4.718, 2.55, -4.994], [-1.573, 5.681, -4.994], [-1.573, 2.55, -4.994], [1.573, 5.681, -4.994], [-4.718, 7.647, -4.994], [-4.718, 5.681, -4.994], [1.573, 2.55, -4.994], [-7.864, 5.681, -4.994], [-1.573, 5.109, -3.178], [-1.573, 3.217, -3.178], [1.573, 5.109, -3.178], [1.573, 3.217, -3.178], [-4.718, 5.109, -3.178], [-4.718, 3.217, -3.178], [-7.864, 5.109, -3.178], [-4.718, 8.314, -3.178], [-3.145, 2.55, -2.27], [0.0, 5.681, -2.27], [0.0, 2.55, -2.27], [0.0, 0.584, -2.27], [-3.145, 7.647, -2.27], [-3.145, 5.681, -2.27], [-6.291, 7.647, -2.27], [-6.291, 5.681, -2.27], [0.0, 5.109, -0.454], [0.0, 3.217, -0.454], [0.0, 0.012, -0.454], [-6.291, 8.314, -0.454], [-3.145, 5.109, -0.454], [-3.145, 3.217, -0.454], [-6.291, 5.109, -0.454], [-3.145, 8.314, -0.454], [-1.573, 2.55, 0.454], [1.573, 5.681, 0.454], [1.573, 2.55, 0.454], [-7.864, 5.681, 0.454], [-4.718, 2.55, 0.454], [-1.573, 5.681, 0.454], [-4.718, 7.647, 0.454], [-4.718, 5.681, 0.454], [1.573, 5.109, 2.27], [1.573, 3.217, 2.27], [-7.864, 5.109, 2.27], [-4.718, 8.314, 2.27], [-1.573, 5.109, 2.27], [-1.573, 3.217, 2.27], [-4.718, 5.109, 2.27], [-4.718, 3.217, 2.27], [0.0, 2.55, 3.178], [0.0, 0.584, 3.178], [-6.291, 7.647, 3.178], [-6.291, 5.681, 3.178], [-3.145, 2.55, 3.178], [0.0, 5.681, 3.178], [-3.145, 7.647, 3.178], [-3.145, 5.681, 3.178], [0.0, 0.012, 4.994], [-6.291, 8.314, 4.994], [-6.291, 5.109, 4.994], [-3.145, 8.314, 4.994], [0.0, 5.109, 4.994], [0.0, 3.217, 4.994], [-3.145, 5.109, 4.994], [-3.145, 3.217, 4.994], [1.575, 2.546, 5.885], [-7.865, 5.682, 5.908], [-4.72, 7.645, 5.89], [-4.718, 5.681, 5.921], [-1.573, 2.561, 5.897], [1.574, 5.692, 5.891], [-4.718, 2.555, 5.897], [-1.574, 5.687, 5.915], [1.574, 5.104, 7.668], [-7.866, 5.097, 7.703], [-1.573, 5.122, 7.72], [-4.716, 5.11, 7.732], [1.578, 3.21, 7.713], [-4.729, 8.304, 7.722], [-4.719, 3.215, 7.731], [-1.564, 3.227, 7.734], [0.03, 5.71, 8.596], [-0.023, 0.579, 8.606], [-6.309, 5.678, 8.637], [-3.154, 7.642, 8.612], [0.012, 2.545, 8.61], [-6.296, 7.632, 8.619], [-3.14, 2.584, 8.637], [-3.14, 5.682, 8.67], [0.1, 5.113, 10.351], [3.077, 5.091, 10.374], [-6.36, 5.098, 10.434], [-3.213, 8.315, 10.427], [0.12, 3.229, 10.433], [-3.157, 3.25, 10.474], [-6.312, 8.292, 10.489], [-3.128, 5.129, 10.507], [-7.968, 5.606, 11.344], [-4.785, 5.687, 11.372], [-1.424, 5.551, 11.38], [-4.724, 7.694, 11.401], [-7.839, 7.584, 11.422], [1.601, 5.672, 11.536], [-1.618, 7.682, 11.534], [-1.511, 2.805, 11.576], [-0.045, 5.411, 13.075], [-9.126, 5.304, 13.131], [-5.245, 5.689, 13.421], [-3.889, 8.352, 13.942], [-7.559, 7.65, 13.99], [-2.849, 4.58, 14.217], [-1.336, 7.528, 14.285], [-0.79, 3.047, 14.371], [-7.337, 5.381, 15.471], [1.26, 4.286, 15.659], [-3.478, 6.646, 15.781], [-2.639, 2.671, 16.077], [-5.837, 7.992, 16.256], [-1.117, 5.341, 16.435], [-4.963, 4.165, 16.43], [-0.222, 1.397, 16.469], [-3.419, 6.627, 18.645], [-7.354, 5.33, 18.576], [1.284, 4.091, 18.62], [-2.622, 2.789, 18.798], [-5.795, 7.904, 19.155], [-0.237, 1.531, 19.289], [-1.059, 5.343, 19.28], [-5.01, 4.07, 19.244], [-5.399, 5.997, 20.818], [-6.201, 9.776, 20.85], [-0.648, 3.46, 20.907], [-1.457, 7.26, 20.867], [-7.754, 7.241, 21.448], [0.923, 6.004, 21.526], [-3.027, 4.729, 21.456], [-3.839, 8.522, 21.407], [-5.437, 5.853, 23.682], [-6.215, 9.824, 23.754], [-0.634, 3.502, 23.746], [-1.471, 7.192, 23.675], [-7.803, 7.216, 24.327], [0.93, 6.095, 24.507], [-3.104, 4.514, 24.278], [-3.874, 8.452, 24.236]]}, "structure_relaxed_in_r2scan": {"lattice_angstrom": [[3.145, 5.098, 0.0], [-9.436, 5.098, 0.0], [2.741, 0.188, 42.18]], "species": ["Ga", "Ga", "Ga", "Ga", "Sc", "Sc", "Sc", "Sc", "N", "Ga", "Ga", "Sc", "Sc", "N", "N", "Sc", "N", "Sc", "N", "N", "N", "N", "Al", "Al", "Al", "Al", "Ga", "Ga", "N", "N", "N", "Ga", "N", "Ga", "N", "N", "Al", "Al", "Al", "N", "N", "Al", "N", "N", "N", "N", "Ga", "Ga", "Ga", "Ga", "Al", "N", "Al", "N", "Al", "N", "Al", "N", "Ga", "N", "Ga", "N", "Ga", "N", "Ga", "N", "Al", "N", "Al", "N", "Al", "N", "Al", "N", "Ga", "N", "Ga", "N", "Ga", "N", "Ga", "N", "Al", "N", "Al", "N", "Al", "N", "Al", "N", "Ga", "N", "Ga", "N", "Ga", "N", "Ga", "N", "Al", "N", "Al", "N", "Al", "N", "Al", "N", "Ga", "N", "Ga", "N", "Ga", "N", "Ga", "N", "Al", "N", "Al", "N", "Al", "N", "Al", "N", "Ga", "N", "Ga", "N", "Ga", "N", "Ga", "N", "Al", "Al", "Al", "Al", "N", "N", "N", "N", "N", "N", "N", "Ga", "Ga", "Ga", "Ga", "N", "Al", "Al", "Al", "N", "N", "N", "N", "Al", "N", "N", "N", "Ga", "Ga", "N", "Sc", "Sc", "Sc", "Sc", "Sc", "Ga", "Ga", "Ga", "Ga", "Ga", "Ga", "Ga", "Ga", "Ga", "Sc", "Sc", "Sc", "Sc", "Sc", "Sc", "Sc", "Sc", "Ga", "Ga", "Ga", "Ga", "Ga", "Ga", "Ga", "Ga", "Sc", "Sc", "Sc", "Sc", "Sc", "Sc", "Sc", "Sc", "Ga", "Ga", "Ga", "Ga"], "cartesian_positions_angstrom": [[-5.973, 6.309, -16.528], [2.414, 4.997, -16.294], [-1.472, 3.854, -16.221], [-4.94, 2.859, -16.04], [0.881, 2.423, -15.963], [-4.584, 8.876, -15.79], [-3.371, 5.678, -15.341], [0.177, 6.03, -15.125], [-3.345, 7.765, -14.6], [-7.03, 6.294, -14.283], [-0.116, 0.928, -13.857], [-1.61, 3.797, -13.339], [-5.048, 3.729, -13.307], [-0.028, 5.173, -13.264], [-3.286, 5.208, -13.229], [1.532, 3.646, -13.095], [-5.986, 5.513, -12.959], [-4.498, 7.02, -12.99], [-3.137, 3.164, -11.446], [-3.176, 8.244, -11.443], [-6.313, 8.318, -11.44], [0.037, 3.247, -11.411], [-0.0, 5.18, -11.362], [-6.266, 10.233, -11.35], [-3.166, 5.039, -11.31], [-6.341, 5.082, -11.239], [-1.567, 7.612, -10.492], [-1.548, 2.547, -10.5], [-1.588, 5.665, -10.455], [1.581, 5.693, -10.441], [-4.72, 5.708, -10.409], [-7.866, 7.643, -10.438], [-7.883, 5.678, -10.387], [-4.77, 7.702, -10.372], [-4.722, 3.207, -8.664], [-1.571, 3.205, -8.658], [-1.57, 5.094, -8.631], [1.57, 5.109, -8.627], [-4.711, 5.104, -8.603], [1.576, 3.211, -8.624], [-4.721, 8.327, -8.587], [-7.878, 5.12, -8.574], [-0.004, 5.68, -7.726], [-3.137, 5.678, -7.716], [-6.287, 5.684, -7.706], [-0.014, 0.591, -7.703], [-3.143, 2.546, -7.741], [-0.011, 2.555, -7.722], [-3.128, 7.639, -7.716], [-6.302, 7.646, -7.696], [-3.142, 5.102, -5.896], [-3.146, 3.207, -5.919], [-0.001, 5.11, -5.902], [-0.0, 3.214, -5.908], [-6.289, 5.104, -5.889], [-3.143, 8.308, -5.908], [-0.005, 0.013, -5.889], [-6.291, 8.314, -5.896], [-4.718, 2.55, -4.994], [-1.573, 5.681, -4.994], [-1.573, 2.55, -4.994], [1.573, 5.681, -4.994], [-4.718, 7.647, -4.994], [-4.718, 5.681, -4.994], [1.573, 2.55, -4.994], [-7.864, 5.681, -4.994], [-1.573, 5.109, -3.178], [-1.573, 3.217, -3.178], [1.573, 5.109, -3.178], [1.573, 3.217, -3.178], [-4.718, 5.109, -3.178], [-4.718, 3.217, -3.178], [-7.864, 5.109, -3.178], [-4.718, 8.314, -3.178], [-3.145, 2.55, -2.27], [0.0, 5.681, -2.27], [0.0, 2.55, -2.27], [0.0, 0.584, -2.27], [-3.145, 7.647, -2.27], [-3.145, 5.681, -2.27], [-6.291, 7.647, -2.27], [-6.291, 5.681, -2.27], [0.0, 5.109, -0.454], [0.0, 3.217, -0.454], [0.0, 0.012, -0.454], [-6.291, 8.314, -0.454], [-3.145, 5.109, -0.454], [-3.145, 3.217, -0.454], [-6.291, 5.109, -0.454], [-3.145, 8.314, -0.454], [-1.573, 2.55, 0.454], [1.573, 5.681, 0.454], [1.573, 2.55, 0.454], [-7.864, 5.681, 0.454], [-4.718, 2.55, 0.454], [-1.573, 5.681, 0.454], [-4.718, 7.647, 0.454], [-4.718, 5.681, 0.454], [1.573, 5.109, 2.27], [1.573, 3.217, 2.27], [-7.864, 5.109, 2.27], [-4.718, 8.314, 2.27], [-1.573, 5.109, 2.27], [-1.573, 3.217, 2.27], [-4.718, 5.109, 2.27], [-4.718, 3.217, 2.27], [0.0, 2.55, 3.178], [0.0, 0.584, 3.178], [-6.291, 7.647, 3.178], [-6.291, 5.681, 3.178], [-3.145, 2.55, 3.178], [0.0, 5.681, 3.178], [-3.145, 7.647, 3.178], [-3.145, 5.681, 3.178], [0.0, 0.012, 4.994], [-6.291, 8.314, 4.994], [-6.291, 5.109, 4.994], [-3.145, 8.314, 4.994], [0.0, 5.109, 4.994], [0.0, 3.217, 4.994], [-3.145, 5.109, 4.994], [-3.145, 3.217, 4.994], [1.575, 2.546, 5.898], [-7.865, 5.684, 5.896], [-4.721, 7.646, 5.902], [-4.718, 5.684, 5.907], [-1.573, 2.561, 5.909], [1.572, 5.694, 5.878], [-4.718, 2.555, 5.906], [-1.575, 5.688, 5.902], [1.565, 5.109, 7.67], [-7.872, 5.104, 7.709], [-1.581, 5.125, 7.724], [-4.723, 5.114, 7.735], [1.576, 3.215, 7.71], [-4.736, 8.309, 7.717], [-4.723, 3.219, 7.721], [-1.568, 3.23, 7.73], [0.02, 5.717, 8.579], [-0.03, 0.588, 8.586], [-6.312, 5.689, 8.621], [-3.158, 7.646, 8.619], [0.009, 2.551, 8.626], [-6.3, 7.642, 8.646], [-3.147, 2.587, 8.65], [-3.148, 5.688, 8.65], [0.074, 5.128, 10.349], [3.057, 5.105, 10.37], [-6.368, 5.115, 10.439], [-3.215, 8.329, 10.402], [0.107, 3.242, 10.42], [-3.175, 3.251, 10.464], [-6.32, 8.307, 10.49], [-3.143, 5.135, 10.504], [-7.984, 5.633, 11.297], [-4.788, 5.698, 11.357], [-1.451, 5.573, 11.353], [-4.715, 7.731, 11.427], [-7.849, 7.6, 11.466], [1.578, 5.704, 11.487], [-1.64, 7.683, 11.552], [-1.519, 2.813, 11.579], [0.017, 5.421, 13.089], [-9.062, 5.317, 13.119], [-5.172, 5.742, 13.408], [-3.834, 8.405, 13.906], [-7.49, 7.623, 13.989], [-2.828, 4.55, 14.241], [-1.326, 7.488, 14.276], [-0.732, 3.012, 14.316], [-7.308, 5.414, 15.452], [1.314, 4.255, 15.636], [-3.438, 6.638, 15.73], [-2.612, 2.631, 16.038], [-5.752, 8.021, 16.281], [-1.058, 5.282, 16.438], [-4.953, 4.15, 16.427], [-0.184, 1.431, 16.481], [-3.37, 6.646, 18.586], [-7.313, 5.313, 18.525], [1.347, 4.073, 18.572], [-2.571, 2.792, 18.762], [-5.747, 7.897, 19.177], [-0.2, 1.492, 19.274], [-1.019, 5.328, 19.235], [-4.957, 4.093, 19.215], [-5.35, 5.997, 20.804], [-6.173, 9.756, 20.86], [-0.594, 3.456, 20.868], [-1.415, 7.26, 20.816], [-7.729, 7.208, 21.438], [0.96, 6.018, 21.486], [-2.966, 4.74, 21.424], [-3.784, 8.534, 21.383], [-5.417, 5.869, 23.625], [-6.207, 9.769, 23.71], [-0.578, 3.572, 23.679], [-1.407, 7.195, 23.634], [-7.842, 7.159, 24.345], [0.981, 6.077, 24.464], [-3.092, 4.489, 24.225], [-3.84, 8.439, 24.193]]}}, {"contact_face": "(001)", "contact_strains_percent": [3.6, 0.2], "area_angstrom2": 64.1, "formula": "Al32Ga56N69Sc21", "electron_barrier_eV": 1.71, "hole_barrier_eV": 2.48, "interface_energy_J_per_m2": 0.66, "rough_electron_barrier_at_the_opposite_face_eV": 1.7, "k_mesh": [4, 4, 1], "largest_force_eV_per_angstrom": 0.083, "relaxation_settled": true, "thickest_mixed_layer_angstrom": 0.1, "contact_atoms": 41, "contact_atoms_over_3.6_angstrom_from_the_semiconductors": 25, "structure_from_the_learned_potential": {"lattice_angstrom": [[6.291, 5.098, 0.0], [-6.291, 5.098, 0.0], [1.848, 0.262, 36.76]], "species": ["Ga", "Ga", "Sc", "Sc", "Ga", "Sc", "Ga", "Sc", "N", "Sc", "Sc", "Ga", "Ga", "Ga", "Ga", "Ga", "N", "N", "N", "N", "N", "N", "N", "Al", "Al", "N", "Al", "Al", "Ga", "N", "Ga", "N", "N", "Ga", "N", "Ga", "Al", "N", "Al", "N", "Al", "N", "Al", "N", "Ga", "N", "Ga", "N", "Ga", "N", "Ga", "N", "Al", "N", "Al", "N", "Al", "N", "Al", "N", "Ga", "N", "Ga", "N", "Ga", "N", "Ga", "N", "Al", "N", "Al", "N", "Al", "N", "Al", "N", "Ga", "N", "Ga", "N", "Ga", "N", "Ga", "N", "Al", "N", "Al", "N", "Al", "N", "Al", "N", "Ga", "N", "Ga", "N", "Ga", "N", "Ga", "N", "Al", "N", "Al", "N", "Al", "N", "Al", "N", "Ga", "N", "Ga", "N", "Ga", "N", "Ga", "N", "Al", "Al", "Al", "Al", "N", "N", "N", "N", "N", "Ga", "N", "N", "N", "Ga", "Ga", "Ga", "Al", "Al", "Al", "Al", "N", "N", "N", "N", "N", "N", "N", "N", "Ga", "Ga", "Ga", "Ga", "Sc", "Sc", "Sc", "Ga", "Ga", "Ga", "Ga", "Ga", "Ga", "Sc", "Sc", "Sc", "Ga", "Ga", "Ga", "Sc", "Sc", "Sc", "Sc", "Sc", "Sc", "Ga", "Ga", "Ga", "Ga", "Ga", "Ga", "Sc", "Sc", "Sc"], "cartesian_positions_angstrom": [[4.389, 5.044, -13.941], [0.321, 4.977, -13.975], [2.404, 2.797, -13.886], [-1.95, 2.834, -13.84], [-3.898, 5.051, -13.814], [0.146, 7.95, -13.763], [0.202, 3.059, -12.294], [0.035, 0.126, -11.647], [0.003, 8.023, -11.601], [3.068, 5.099, -11.497], [-0.087, 5.813, -11.471], [-3.174, 4.879, -11.383], [-1.665, 2.568, -10.549], [-1.81, 7.755, -10.502], [1.845, 2.506, -10.5], [1.703, 7.758, -10.468], [4.7, 5.68, -10.413], [-1.74, 5.746, -10.366], [-4.685, 5.655, -10.366], [1.576, 5.8, -10.33], [-1.575, 3.208, -8.705], [1.595, 3.209, -8.682], [-1.568, 8.322, -8.653], [4.723, 5.118, -8.604], [-1.604, 5.11, -8.601], [1.573, 8.327, -8.633], [1.572, 5.112, -8.589], [-4.717, 5.116, -8.57], [0.005, 2.548, -7.762], [-0.016, 5.67, -7.714], [-0.004, 7.635, -7.739], [-0.004, 0.594, -7.705], [3.148, 5.681, -7.698], [3.15, 7.639, -7.725], [-3.149, 5.684, -7.676], [-3.134, 7.645, -7.706], [-0.003, 5.103, -5.891], [0.0, 3.208, -5.936], [-3.145, 5.104, -5.876], [-3.141, 3.21, -5.917], [3.148, 5.109, -5.884], [3.144, 3.216, -5.907], [-0.001, 0.011, -5.89], [-0.001, 8.308, -5.922], [-1.573, 2.55, -4.994], [4.718, 5.681, -4.994], [1.573, 7.647, -4.994], [1.573, 5.681, -4.994], [1.573, 2.55, -4.994], [-4.718, 5.681, -4.994], [-1.573, 7.647, -4.994], [-1.573, 5.681, -4.994], [1.573, 5.109, -3.178], [1.573, 3.217, -3.178], [-1.573, 5.109, -3.178], [-1.573, 3.217, -3.178], [4.718, 5.109, -3.178], [-1.573, 8.314, -3.178], [-4.718, 5.109, -3.178], [1.573, 8.314, -3.178], [0.0, 2.55, -2.27], [0.0, 0.584, -2.27], [-3.145, 2.55, -2.27], [3.145, 5.681, -2.27], [3.145, 2.55, -2.27], [-3.145, 5.681, -2.27], [0.0, 7.647, -2.27], [0.0, 5.681, -2.27], [3.145, 5.109, -0.454], [3.145, 3.217, -0.454], [0.0, 5.109, -0.454], [0.0, 3.217, -0.454], [0.0, 0.012, -0.454], [0.0, 8.314, -0.454], [-3.145, 5.109, -0.454], [-3.145, 3.217, -0.454], [1.573, 2.55, 0.454], [-4.718, 5.681, 0.454], [-1.573, 2.55, 0.454], [4.718, 5.681, 0.454], [-1.573, 7.647, 0.454], [-1.573, 5.681, 0.454], [1.573, 7.647, 0.454], [1.573, 5.681, 0.454], [4.718, 5.109, 2.27], [-1.573, 8.314, 2.27], [1.573, 5.109, 2.27], [1.573, 3.217, 2.27], [-4.718, 5.109, 2.27], [1.573, 8.314, 2.27], [-1.573, 5.109, 2.27], [-1.573, 3.217, 2.27], [3.145, 2.55, 3.178], [-3.145, 5.681, 3.178], [0.0, 2.55, 3.178], [0.0, 0.584, 3.178], [0.0, 7.647, 3.178], [0.0, 5.681, 3.178], [-3.145, 2.55, 3.178], [3.145, 5.681, 3.178], [0.0, 0.012, 4.994], [0.0, 8.314, 4.994], [3.145, 5.109, 4.994], [3.145, 3.217, 4.994], [-3.145, 5.109, 4.994], [-3.145, 3.217, 4.994], [0.0, 5.109, 4.994], [0.0, 3.217, 4.994], [-1.573, 7.653, 5.895], [-1.576, 5.687, 5.894], [1.575, 2.549, 5.897], [-4.717, 5.685, 5.911], [1.574, 7.653, 5.895], [1.575, 5.687, 5.894], [-1.575, 2.549, 5.896], [4.716, 5.685, 5.911], [1.581, 5.107, 7.688], [-1.58, 5.107, 7.688], [4.714, 5.113, 7.722], [-4.712, 5.114, 7.722], [-1.576, 8.319, 7.722], [1.577, 8.319, 7.722], [1.58, 3.212, 7.733], [-1.58, 3.212, 7.732], [-0.0, 5.694, 8.561], [0.0, 2.533, 8.606], [0.0, 0.584, 8.632], [-3.126, 5.683, 8.634], [3.126, 5.682, 8.634], [0.001, 7.663, 8.612], [-3.133, 7.647, 8.634], [3.134, 7.646, 8.633], [0.001, 5.116, 10.318], [-3.086, 5.116, 10.44], [3.089, 5.116, 10.442], [0.001, 10.208, 10.448], [0.001, 3.219, 10.446], [0.001, 8.326, 10.438], [3.161, 3.22, 10.484], [-3.159, 3.219, 10.48], [-4.685, 5.689, 11.302], [4.687, 5.69, 11.301], [-1.492, 5.69, 11.365], [1.491, 5.689, 11.366], [1.569, 2.562, 11.371], [-1.566, 2.565, 11.371], [-1.554, 7.663, 11.416], [1.557, 7.664, 11.417], [0.002, 5.493, 13.046], [-4.238, 5.511, 13.323], [4.253, 5.516, 13.325], [0.004, 8.305, 13.569], [2.086, 3.142, 13.797], [-2.075, 3.146, 13.786], [2.049, 5.132, 15.215], [-2.035, 5.126, 15.223], [0.008, 10.206, 15.242], [2.054, 7.945, 15.424], [-2.039, 7.95, 15.434], [-0.006, 2.849, 15.595], [0.011, 8.655, 17.243], [-2.124, 3.588, 17.26], [2.123, 3.587, 17.238], [-0.006, 5.765, 17.203], [4.178, 5.784, 17.1], [-4.153, 5.785, 17.081], [-0.004, 3.055, 19.139], [-2.093, 8.158, 19.098], [2.098, 8.193, 19.121], [-6.246, 5.316, 19.049], [-2.132, 5.296, 19.137], [2.121, 5.335, 19.077], [-0.004, 8.721, 20.989], [-2.136, 3.623, 21.078], [2.104, 3.62, 20.956], [0.003, 5.866, 20.961], [4.232, 5.865, 20.944], [-4.173, 5.895, 21.163]]}, "structure_relaxed_in_r2scan": {"lattice_angstrom": [[6.291, 5.098, 0.0], [-6.291, 5.098, 0.0], [1.845, 0.185, 36.729]], "species": ["Ga", "Ga", "Sc", "Sc", "Ga", "Sc", "Ga", "Sc", "N", "Sc", "Sc", "Ga", "Ga", "Ga", "Ga", "Ga", "N", "N", "N", "N", "N", "N", "N", "Al", "Al", "N", "Al", "Al", "Ga", "N", "Ga", "N", "N", "Ga", "N", "Ga", "Al", "N", "Al", "N", "Al", "N", "Al", "N", "Ga", "N", "Ga", "N", "Ga", "N", "Ga", "N", "Al", "N", "Al", "N", "Al", "N", "Al", "N", "Ga", "N", "Ga", "N", "Ga", "N", "Ga", "N", "Al", "N", "Al", "N", "Al", "N", "Al", "N", "Ga", "N", "Ga", "N", "Ga", "N", "Ga", "N", "Al", "N", "Al", "N", "Al", "N", "Al", "N", "Ga", "N", "Ga", "N", "Ga", "N", "Ga", "N", "Al", "N", "Al", "N", "Al", "N", "Al", "N", "Ga", "N", "Ga", "N", "Ga", "N", "Ga", "N", "Al", "Al", "Al", "Al", "N", "N", "N", "N", "N", "Ga", "N", "N", "N", "Ga", "Ga", "Ga", "Al", "Al", "Al", "Al", "N", "N", "N", "N", "N", "N", "N", "N", "Ga", "Ga", "Ga", "Ga", "Sc", "Sc", "Sc", "Ga", "Ga", "Ga", "Ga", "Ga", "Ga", "Sc", "Sc", "Sc", "Ga", "Ga", "Ga", "Sc", "Sc", "Sc", "Sc", "Sc", "Sc", "Ga", "Ga", "Ga", "Ga", "Ga", "Ga", "Sc", "Sc", "Sc"], "cartesian_positions_angstrom": [[4.408, 5.04, -13.911], [0.337, 5.028, -13.972], [2.369, 2.814, -13.934], [-1.914, 2.861, -13.848], [-3.91, 5.078, -13.816], [0.149, 7.994, -13.744], [0.2, 3.057, -12.269], [0.038, 0.157, -11.642], [0.009, 8.027, -11.597], [3.06, 5.087, -11.504], [-0.106, 5.788, -11.469], [-3.178, 4.918, -11.411], [-1.682, 2.553, -10.566], [-1.792, 7.774, -10.497], [1.832, 2.515, -10.505], [1.708, 7.736, -10.471], [4.692, 5.663, -10.403], [-1.751, 5.762, -10.35], [-4.676, 5.668, -10.358], [1.56, 5.787, -10.325], [-1.582, 3.208, -8.706], [1.598, 3.211, -8.676], [-1.561, 8.322, -8.634], [4.72, 5.116, -8.603], [-1.606, 5.11, -8.602], [1.575, 8.328, -8.63], [1.57, 5.111, -8.591], [-4.715, 5.118, -8.576], [0.003, 2.55, -7.774], [-0.017, 5.671, -7.708], [0.0, 7.634, -7.74], [-0.004, 0.597, -7.703], [3.146, 5.685, -7.692], [3.151, 7.641, -7.729], [-3.151, 5.687, -7.668], [-3.133, 7.646, -7.71], [-0.004, 5.102, -5.896], [-0.0, 3.207, -5.934], [-3.146, 5.104, -5.88], [-3.142, 3.21, -5.912], [3.147, 5.11, -5.889], [3.145, 3.217, -5.901], [-0.001, 0.012, -5.896], [0.001, 8.308, -5.916], [-1.573, 2.55, -4.994], [4.718, 5.681, -4.994], [1.573, 7.647, -4.994], [1.573, 5.681, -4.994], [1.573, 2.55, -4.994], [-4.718, 5.681, -4.994], [-1.573, 7.647, -4.994], [-1.573, 5.681, -4.994], [1.573, 5.109, -3.178], [1.573, 3.217, -3.178], [-1.573, 5.109, -3.178], [-1.573, 3.217, -3.178], [4.718, 5.109, -3.178], [-1.573, 8.314, -3.178], [-4.718, 5.109, -3.178], [1.573, 8.314, -3.178], [0.0, 2.55, -2.27], [0.0, 0.584, -2.27], [-3.145, 2.55, -2.27], [3.145, 5.681, -2.27], [3.145, 2.55, -2.27], [-3.145, 5.681, -2.27], [0.0, 7.647, -2.27], [0.0, 5.681, -2.27], [3.145, 5.109, -0.454], [3.145, 3.217, -0.454], [0.0, 5.109, -0.454], [0.0, 3.217, -0.454], [0.0, 0.012, -0.454], [0.0, 8.314, -0.454], [-3.145, 5.109, -0.454], [-3.145, 3.217, -0.454], [1.573, 2.55, 0.454], [-4.718, 5.681, 0.454], [-1.573, 2.55, 0.454], [4.718, 5.681, 0.454], [-1.573, 7.647, 0.454], [-1.573, 5.681, 0.454], [1.573, 7.647, 0.454], [1.573, 5.681, 0.454], [4.718, 5.109, 2.27], [-1.573, 8.314, 2.27], [1.573, 5.109, 2.27], [1.573, 3.217, 2.27], [-4.718, 5.109, 2.27], [1.573, 8.314, 2.27], [-1.573, 5.109, 2.27], [-1.573, 3.217, 2.27], [3.145, 2.55, 3.178], [-3.145, 5.681, 3.178], [0.0, 2.55, 3.178], [0.0, 0.584, 3.178], [0.0, 7.647, 3.178], [0.0, 5.681, 3.178], [-3.145, 2.55, 3.178], [3.145, 5.681, 3.178], [0.0, 0.012, 4.994], [0.0, 8.314, 4.994], [3.145, 5.109, 4.994], [3.145, 3.217, 4.994], [-3.145, 5.109, 4.994], [-3.145, 3.217, 4.994], [0.0, 5.109, 4.994], [0.0, 3.217, 4.994], [-1.573, 7.654, 5.903], [-1.575, 5.689, 5.89], [1.575, 2.55, 5.904], [-4.717, 5.686, 5.907], [1.573, 7.654, 5.903], [1.575, 5.689, 5.891], [-1.575, 2.55, 5.904], [4.717, 5.686, 5.907], [1.581, 5.113, 7.694], [-1.581, 5.113, 7.693], [4.714, 5.118, 7.729], [-4.715, 5.118, 7.728], [-1.575, 8.322, 7.722], [1.574, 8.322, 7.721], [1.579, 3.217, 7.73], [-1.579, 3.217, 7.73], [-0.001, 5.705, 8.558], [-0.0, 2.538, 8.62], [0.0, 0.59, 8.631], [-3.13, 5.692, 8.628], [3.13, 5.691, 8.628], [0.0, 7.671, 8.628], [-3.134, 7.653, 8.644], [3.134, 7.652, 8.642], [-0.001, 5.123, 10.323], [-3.094, 5.129, 10.451], [3.094, 5.13, 10.453], [0.0, 10.23, 10.469], [0.0, 3.229, 10.442], [0.0, 8.348, 10.446], [3.164, 3.234, 10.472], [-3.164, 3.233, 10.469], [-4.683, 5.708, 11.31], [4.684, 5.709, 11.31], [-1.494, 5.711, 11.351], [1.491, 5.711, 11.348], [1.569, 2.583, 11.378], [-1.57, 2.585, 11.379], [-1.56, 7.678, 11.433], [1.56, 7.675, 11.43], [0.001, 5.524, 13.042], [-4.21, 5.591, 13.34], [4.236, 5.589, 13.346], [0.005, 8.33, 13.532], [2.078, 3.232, 13.709], [-2.074, 3.232, 13.706], [2.051, 5.127, 15.212], [-2.045, 5.129, 15.224], [0.012, 10.189, 15.199], [2.091, 7.972, 15.345], [-2.077, 7.971, 15.358], [-0.008, 2.866, 15.518], [0.016, 8.614, 17.197], [-2.118, 3.557, 17.208], [2.111, 3.558, 17.192], [-0.003, 5.753, 17.181], [4.197, 5.736, 17.095], [-4.167, 5.733, 17.111], [-0.009, 2.997, 19.079], [-2.096, 8.086, 19.05], [2.106, 8.107, 19.098], [-6.252, 5.246, 19.046], [-2.128, 5.234, 19.122], [2.124, 5.28, 19.059], [-0.006, 8.67, 20.952], [-2.108, 3.572, 21.05], [2.093, 3.59, 20.93], [0.006, 5.808, 20.91], [4.229, 5.801, 20.932], [-4.178, 5.834, 21.11]]}}], "notes_on_the_results": {"notes": ["in 1 of its 2 cells the two crystals have mixed, so the interface isn't abrupt: the barrier there is that of the mixed layer found, and not of the contact's own crystal and face, and the interface energy includes the heat of that reaction, as far as this thin cell and short search let it go", "the search could add or remove atoms at the chemical potentials given, as if from a reservoir, and the interface energy includes what that gained; had the two crystals been their only source, with pure elements left over or the alloy's proportions shifted, the same cells would give 0.61 J/m², or less if those elements reacted in turn"]}, "run_times": ["structure search with the learned potential PET-MAD, 2 runs (178 to 202 atoms): 618 to 885 s each on 16 vCPUs (AMD EPYC, Intel Xeon).", "r²SCAN relaxation in our DFT code, 2 runs (178 to 202 atoms): 349 to 545 s each on 16 vCPUs (Intel Xeon).", "r²SCAN single point in our DFT code (202 atoms): 1,405 s on 16 vCPUs (AMD EPYC).", "r²SCAN single point in our DFT code (178 atoms): 203 s on 16 vCPUs (Intel Xeon)."]}